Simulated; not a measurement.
{"formula": "GaTeSe2", "space_group": "P1", "property": "Bader charges", "method": {"name": "r²SCAN+rVV10, with Bader's analysis of the density", "program": "our DFT code", "known_error": "In our tests on over 100 crystals, our DFT code's and VASP's mean charges of an element differed by 0.01 e in the median, and by about 0.3 e at most, in perchlorates, where our DFT code's match a calculation with all the electrons."}, "notes": ["Sites are numbered by element in the order of the structure's list, and are given only where an element's atoms differ by 0.05 e or more.", "A Bader charge is not an oxidation state: in a salt it's usually smaller, and in an alloy it also counts how the atoms share the space.", "Our own script averages the atoms' charges, and gives any maximum of the density on a bond between two like atoms of a non-metal or metalloid to those atoms.", "The values leave out spin–orbit coupling.", "The remaining notes are on the crystal's structure and ground state.", "Without spin–orbit coupling, a narrow gap in r²SCAN+rVV10 of a compound of Sb, Te, Hg or Tl can be too wide as well as too narrow."], "structure": {"cell": {"a": 3.876, "b": 6.827, "c": 9.404, "alpha": 75.29, "beta": 81.49, "gamma": 87.8}, "sites": [["Ga", "1a", 0, 0, 0], ["Ga", "1a", 0.3622, 0.5275, 0.285], ["Te", "1a", 0.7579, 0.2435, 0.6516], ["Te", "1a", 0.8035, 0.3765, 0.9397], ["Se", "1a", 0.1834, 0.9348, 0.7626], ["Se", "1a", 0.2356, 0.5434, 0.5404], ["Se", "1a", 0.4413, 0.8844, 0.164], ["Se", "1a", 0.8918, 0.3422, 0.2334]], "relaxed_in": "r²SCAN+rVV10", "starting_structure": "a calculated one from the Alexandria database"}, "values": {"mean_charges_e": {"Ga": 1.01, "Te": 0.23, "Se": -0.62}, "charges_of_unlike_sites_e": {"Ga1": 0.97, "Ga2": 1.04, "Te1": 0.52, "Te2": -0.07, "Se1": -0.54, "Se2": -0.54, "Se3": -0.74, "Se4": -0.64}, "mean_basin_volumes_Å3": {"Ga": 14.9, "Te": 33.0, "Se": 33.7}}, "ground_state": {"method": "r²SCAN+rVV10", "program": "our DFT code", "energy_above_hull_meV_per_atom": 98, "magnetic_order": "none"}, "notes_on_the_results": {"notes": ["The basins leave out 3% of the cell, where the density is under 0.001 electrons per bohr³."]}, "run_times": {"this_property": ["Our DFT code, r²SCAN+rVV10 single point with Bader charges (8 atoms, 192 k-points): 23 s on 16 vCPUs (AMD EPYC)."]}}